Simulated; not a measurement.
{"formula": "Ti5NbIr6", "space_group": "Immm", "property": "relaxed structure and formation energy", "method": {"name": "r²SCAN", "program": "dft", "known_error": "On alloys and other crystals with few anions or none in our tests, it missed measured formation enthalpies by 0.05 eV per atom and volumes by 1.5% on average. Its competing phases and elements may have used any of our builds. Put on one zero, their energies agreed within 0.13 meV per atom in nine of ten, but about one magnetic run in fifty ended in another state."}, "notes": ["A learned potential took the relaxation's first steps, and DFT finished it. No distortion of lower symmetry was looked for, except any that an order of spins or orbitals brings, so the crystal may be unstable against one.", "The values with spin–orbit coupling rest on a further run, with no atom moved. All the others leave it out.", "The hull is built from a list of measured and predicted phases of these elements, in the same method. Most of those were relaxed by a learned potential and then loosely by DFT, which in a few left the potential's cell as it was.", "In our tests the cohesive energies of 22 transition metals missed by 0.4 eV per atom on average, and a compound carries its elements' errors in proportion.", "The states at the Fermi level are averaged over about 0.1 eV.", "A label such as Ti1 counts that element's sites, in the structure's order.", "The formation energy is relative to ω-Ti (lower in r²SCAN than its usual form), bcc Nb and fcc Ir.", "Our list of phases has no other structure of this formula, so none was compared."], "structure": {"cell": {"a": 4.189, "b": 7.019, "c": 12.233}, "sites": [["Ti", "2a", 0, 0, 0], ["Ti", "4i", 0, 0, 0.3552], ["Ti", "4j", 0.5, 0, 0.1847], ["Nb", "2d", 0.5, 0, 0.5], ["Ir", "4h", 0, 0.2851, 0.5], ["Ir", "8l", 0, 0.2278, 0.1681]], "relaxed_in": "r²SCAN", "before_relaxation": {"source": "a calculated one from the Alexandria database", "space_group": "Immm", "cell": {"a": 4.205, "b": 7.08, "c": 12.273}, "sites": [["Ti", "2a", 0, 0, 0], ["Ti", "4i", 0, 0, 0.3545], ["Ti", "4j", 0.5, 0, 0.185], ["Nb", "2d", 0.5, 0, 0.5], ["Ir", "4h", 0, 0.2843, 0.5], ["Ir", "8l", 0, 0.2285, 0.1682]]}}, "values": {"formation_energy_eV_per_atom": -0.925, "energy_above_hull_meV_per_atom": 0, "cohesive_energy_eV_per_atom": 6.97, "band_gap_eV": 0.0, "states_at_fermi_level_per_eV_per_atom": 0.49, "unenhanced_sommerfeld_coefficient_mJ_per_K2_per_mol_of_atoms": 1.16, "density_g_per_cm3": 13.72, "volume_Å3_per_atom": 14.99, "magnetic_order": "none", "formation_energy_with_spin_orbit_eV_per_atom": -0.917, "band_gap_with_spin_orbit_eV": 0.0, "states_at_fermi_level_with_spin_orbit_per_eV_per_atom": 0.47, "dimensions_of_bonding": 3, "is_polar": false, "nearest_neighbours_Å": {"Ti–Ir": 2.58, "Ti–Nb": 2.74}, "neighbours": {"Ti1": "8 Ir (4 at 2.58 and 4 at 2.61 Å), 4 Ti at 3.08 Å and 2 Nb at 3.51 Å", "Ti2": "8 Ir (2 at 2.67, 2 at 2.79 and 4 at 2.85 Å), 2 Nb at 2.74 Å and 2 Ti at 2.96 Å [cuboctahedron]", "Ti3": "8 Ir (2 at 2.63, 4 at 2.64 and 2 at 2.72 Å) and 4 Ti (2 at 2.96 and 2 at 3.08 Å) [distorted cuboctahedron]", "Nb": "6 Ti (4 at 2.74 and 2 at 3.51 Å) and 8 Ir (4 at 2.81 and 4 at 2.90 Å)", "Ir1": "6 Ti (2 at 2.58, 2 at 2.67 and 2 at 2.72 Å), 2 Nb at 2.90 Å and 5 Ir (4 at 2.94 and 1 at 3.02 Å)", "Ir2": "7 Ti at 2.61 to 2.85 Å, 1 Nb at 2.81 Å and 4 Ir (2 at 2.91 and 2 at 2.94 Å)"}, "lowest_mixture_of_other_formulas": [{"formula": "TiIr", "space_group": "Cmmm", "share_of_atoms": 0.667, "formation_energy_eV_per_atom": -0.957, "structure_is_from": "OQMD"}, {"formula": "TiNbIr2", "space_group": "P4/mmm", "share_of_atoms": 0.333, "formation_energy_eV_per_atom": -0.8, "structure_is_from": "OQMD"}], "energy_above_that_mixture_meV_per_atom": -21}, "notes_on_the_results": {"notes": ["The relaxed crystal is itself among the listed phases, one from Alexandria.", "No lower state came from starting with parallel or opposed spins."]}, "run_times": {"relaxation_and_ground_state": ["The learned potential PET-MAD, first guess at the structure, which DFT may not use (12 atoms): 15 s on 4 vCPUs (AMD EPYC).", "r²SCAN single point, 8 runs (12 atoms): from 13 s (192 k-points, light settings) to 41 s (192 k-points, spin-polarised, light settings) on 4 vCPUs, summing to 3.1 min.", "r²SCAN single point, 4 runs (24 atoms, spin-polarised, light settings): from 24 s (96 k-points) to 35 s (144 k-points) on 16 vCPUs (AMD EPYC), summing to 1.9 min.", "r²SCAN relaxation, 2 runs (12 atoms): 16 s (243 k-points, 7 steps) and 19 s (480 k-points, 5 steps) on 16 vCPUs (AMD EPYC).", "r²SCAN single point with band energies (12 atoms, 240 k-points, bands at 192 k-points): 15 s on 16 vCPUs (AMD EPYC).", "r²SCAN single point with density of states (12 atoms, 135 k-points, 1,080-point k-mesh for the density of states): 12 s on 16 vCPUs (AMD EPYC).", "r²SCAN+SOC single point with density of states (12 atoms, 135 k-points, 1,080-point k-mesh for the density of states): 37 s on 16 vCPUs (AMD EPYC).", "Together these used 70 vCPU-minutes."]}}